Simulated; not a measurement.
{"formula": "Na3BaAs2", "space_group": "Immm", "property": "electric field gradients and quadrupole couplings", "method": {"name": "r²SCAN+rVV10", "program": "dft", "known_error": "In our tests on 74 crystals, 83 quadrupole couplings of various elements lay typically 10% from the measured ones, and within 25% four times in five, though small ones can be far off."}, "notes": ["The gradients are for atoms at rest. Vzz is the tensor's principal value of largest size. A coupling is the size of eQVzz/h, for the isotope's tabulated quadrupole moment Q (Stone, IAEA, INDC(NDS)-0833, 2021). A site's number counts its element's sites in the structure's order.", "The remaining notes are on the crystal's structure and ground state.", "The gap in r²SCAN+rVV10 is typically 20 to 30% too narrow, by our tests."], "caution": "Some of these results are doubtful; see the notes after them.", "structure": {"cell": {"a": 4.762, "b": 8.958, "c": 15.134}, "sites": [["Na", "4g", 0, 0.3409, 0], ["Na", "8l", 0, 0.1883, 0.336], ["Ba", "4i", 0, 0, 0.1362], ["As", "4h", 0, 0.3619, 0.5], ["As", "4j", 0.5, 0, 0.3069]], "relaxed_in": "r²SCAN+rVV10", "starting_structure": "a calculated one from the Alexandria database"}, "values": {"sites": {"Na1": {"Vzz_1e21_V_per_m2": -0.49, "asymmetry": 0.13, "isotope": "23Na", "quadrupole_coupling_size_MHz": 1.23, "highest_NQR_line_MHz": 0.616}, "Na2": {"Vzz_1e21_V_per_m2": 1.16, "asymmetry": 0.05, "isotope": "23Na", "quadrupole_coupling_size_MHz": 2.91, "highest_NQR_line_MHz": 1.46}, "Ba": {"Vzz_1e21_V_per_m2": 13.5, "asymmetry": 0.45, "isotope": "137Ba", "quadrupole_coupling_size_MHz": 76.9, "highest_NQR_line_MHz": 39.7}, "As1": {"Vzz_1e21_V_per_m2": 29.6, "asymmetry": 0.09, "Vzz_axis": "along b (towards a neighbouring As)", "isotope": "75As", "quadrupole_coupling_size_MHz": 223, "highest_NQR_line_MHz": 112}, "As2": {"Vzz_1e21_V_per_m2": -8.81, "asymmetry": 0.86, "Vzz_axis": "along a", "isotope": "75As", "quadrupole_coupling_size_MHz": 66.3, "highest_NQR_line_MHz": 37.0}}}, "ground_state": {"method": "r²SCAN+rVV10", "program": "dft", "energy_above_hull_meV_per_atom": 31, "magnetic_order": "none"}, "notes_on_the_results": {"notes": ["By Löwdin's projections, As1's p orbital along the axis of Vzz holds 1.01 electrons, and the two across it 1.52 each on average; As2's p orbital along the axis of Vzz holds 1.55 electrons, and the two across it 1.48 each on average. These counts move charge from anions to cations, so they compare only between sites with like neighbours, and to about 0.03 electron. In our tests such counts followed large changes of a gradient, but not always those of about 10%.", "Where the asymmetry is near 1, Vzz's sign and axis say little."]}, "run_times": {"this_property": ["r²SCAN+rVV10 single point with electric field gradients (12 atoms, 135 k-points): 25 s on 4 vCPUs (AMD EPYC).", "r²SCAN+rVV10 single point (12 atoms, 135 k-points): 30 s on 4 vCPUs (AMD EPYC).", "Together these used 3.7 vCPU-minutes."]}}